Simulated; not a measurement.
{"molecule": "CuCl(C2H4)", "what": "How chloro(ethylene)copper ionises, takes up an electron and breaks into ions, in the gas", "formula": "C2H4ClCu", "ligands": {"C2H4": "ethylene"}, "about": "Each species is calculated as one molecule in vacuum, in its lowest form found. Molecules are chosen to fill series, and some have never been made.", "series": ["The ions of MCl(C2H4), in the gas", "The ions of Cu(C2H4)X, in the gas", "The ions of CuClL (L neutral), in the gas", "Ions by the loss of Cl from MCl(C2H4), in the gas", "Ions by the loss of X from Cu(C2H4)X, in the gas", "Ions by the loss of Cl from CuClL (L neutral), in the gas", "Ions by the loss of C2H4 from MCl(C2H4), in the gas", "Ions by the loss of C2H4 from Cu(C2H4)X, in the gas", "Ions by the loss of L from CuClL (L neutral), in the gas"], "method": {"program": "PySCF 2.15.1, with density fitting. Our own code converges most of its orbitals, by direct minimisation, moves the atoms, and does some of its sums in a faster order.", "structures": "Relaxed in ωB97X-D3(BJ) and def2-TZVP (def2-SVP on C and H past 12 atoms), with core potentials beyond Kr, and with diffuse s and p functions for an anion. Differences of its forces gave the harmonic vibrations. Hirshfeld's charges and spins rest on spherical, spin-restricted Hartree–Fock atoms in their ground configurations, with fractional fillings.", "search": "A neutral's shapes, conformers and spins were searched with the learned potential OrbMol-v2, and then with DFT. Each ion was relaxed in its likely spins, first in def2-SVP, from the neutral's structure, from forms that the potential proposed and, with up to 8 atoms, from stretched and bent ones. It's the lowest form that any start reached, even if its bonds changed. Other isomers weren't searched for, and may lie lower. For CuCl(C2H4)⁺, a low form with other bonds that the search had passed over was then tried in ωB97M-V. Whatever its spin, such a further form is given only if, with the shared terms, it's over 0.05 eV below the first in ωB97M-V, and below it in another functional too.", "energies": "Differences of single points on those structures, with all electrons and scalar relativity (X2C), in x2c-TZVPPall with diffuse s, p and d functions (on H, x2c-TZVPall with a diffuse s). Each electronic state is the lowest found in ωB97X-D3(BJ), and the other methods start from it. Open shells are unrestricted, and so is a singlet where that was found to lower it. The main method is ωB97M-V, whose VV10 term is added after convergence, and B2GP-PLYP is a double hybrid. Each species has the spin that is lowest in ωB97M-V, unless all three other functionals put another lower. PBE0, and r²SCAN more so, tend to spread a hole or an extra electron too widely, which makes such ions too stable. An anion counts only if it holds its electron, in ωB97M-V and at its own structure, since the energy of one that doesn't depends on the basis.", "CCSD(T)": "On BHandHLYP's determinant of the same state, in x2c-QZVPPall with diffuse s to f functions (on H, x2c-TZVPPall with diffuse s and p). The empty orbitals are cut to the natural ones with fillings over about 10⁻⁴, and MP2 adds the rest. The valence is correlated, with the outer core of groups 1 to 12 and the filled d shell of groups 13 and 14. It isn't extrapolated to a complete basis.", "shared_terms": "Every method's value includes the same spin–orbit shift, from two-component X2C with Boettger's screening, in a split-valence basis, with 30% exact and 70% non-collinear Slater exchange, whose spin part is scaled where a transition metal's spin would otherwise change. In tests that scaling itself lowered a state by up to 0.14 eV (2% of an ionisation energy), and which states had it isn't recorded. The shift can also miss much of a degenerate level's lowering, which matters most in small radicals of heavy metals. Adiabatic values and thresholds are for 0 K, with the same unscaled zero-point energies. Vertical ones have none. An affinity is positive where the anion lies below the neutral.", "neutrals_whose_search_was_refined_in_PBE0-D3(BJ)_in_dft": ["CuCl(C2H4)", "CuCl", "C2H4"]}, "checks_against_measurements": ["On 24 measured vertical ionisation energies of transition metals' compounds (d⁰ and d¹⁰ halides and oxides, metallocenes and two carbonyls), ωB97M-V is off by a mean of 0.22 eV (2.3%), which passes the limit of 5% that was set beforehand, as do its trends. It had no case like this one, so this counts as unchecked.", "On 23 measured adiabatic ionisation energies of transition metals' compounds (small oxides, carbonyls, Cp compounds and three monofluorides), ωB97M-V is off by a mean of 0.22 eV (2.9%), which passes the limit of 5% that was set beforehand, as do its trends. It had no case like this one, so this counts as unchecked.", "On 36 measured adiabatic electron affinities of transition metals' compounds (mostly oxides and carbonyls, with only two halides), ωB97M-V is off by a mean of 0.20 eV (9.8%), which passes the limit of 12% that was set beforehand, as do its trends. It had no case like this one, so this counts as unchecked.", "On 14 measured vertical detachment energies (two thirds of them of metal halides' closed-shell anions), ωB97M-V is off by a mean of 0.13 eV (2.7%), but that is too few to judge. It gave no value for 1 more. Its mean signed error is -2.0%, and its largest is 0.22 eV. Its differences between related molecules are 17% off, and 5 of the 5 that are clearly not zero have the right sign. The other methods' mean errors are PBE0-D3(BJ) 11.1% on 14, r²SCAN-D4 15.0% on 14, B2GP-PLYP-D3(BJ) 5.4% on 14, CCSD(T) 1.2% on 14.", "On 16 measured thresholds of dissociative ionisation (of halomethanes, three hydrides and three carbonyls), ωB97M-V is off by a mean of 0.25 eV (2.1%), which passes the limit of 3% that was set beforehand, as do its trends. It had no case like this one, so this counts as unchecked.", "Vertical affinities and the other thresholds have no check of their own."], "check_of_the_search": "120 of these molecules, of up to 25 atoms, were drawn at random and calculated again from other starts, with twice the search. Of 63 main-group ones, 59 kept their ionisation energies and adiabatic affinity within 0.05 eV (about 0.5% of an ionisation energy), and in 1 a value changed by over 0.2 eV or only one search found the ion. Of 57 with a transition metal, 54 kept their ionisation energies and adiabatic affinity within 0.05 eV (about 0.5% of an ionisation energy), and in none a value changed by over 0.2 eV or only one search found the ion.", "check_in_a_second_code": "Psi4 1.11 repeated ωB97M-V's single points for 56 small molecules drawn at random, from its own first guess and with no search for the electronic state. Of 99 adiabatic ionisation energies and affinities, 88 agree within 0.02 eV (about 0.2% of an ionisation energy, or 1% of an affinity), and 9 differ by over 0.1 eV. In 8 of those Psi4's total energies are the higher, as they would be if it stopped in a higher state. The median difference is 0.3 meV. ", "doubts": ["Some of these results are doubtful; see the notes after them."], "ionisation": {"vertical_ionisation_energy": {"eV": {"ωB97M-V": 9.51, "PBE0-D3(BJ)": 9.4, "r²SCAN-D4": 9.33, "B2GP-PLYP-D3(BJ)": 9.53, "CCSD(T)": 9.76}, "agreement": "They agree on its sign, and span 0.43 eV (5% of ωB97M-V's).", "of_which_eV": {"spin–orbit": -0.03}}, "adiabatic_ionisation_energy": {"eV": {"ωB97M-V": 9.44, "PBE0-D3(BJ)": 9.34, "r²SCAN-D4": 9.32, "B2GP-PLYP-D3(BJ)": 10.47, "CCSD(T)": 9.96}, "agreement": "They agree on its sign, and span 1.15 eV (12% of ωB97M-V's).", "of_which_eV": {"zero-point": -0.01, "spin–orbit": -0.03}}, "the_ion's_relaxation_from_the_neutral's_structure_in_ωB97M-V_eV": -0.06, "the_orbital_that_is_emptied_in_ωB97M-V": {"percent_on": {"Cl 3p": 66, "Cu 3d": 33}, "rms_radius_Å": 1.5, "without_that_electron_it_is_a": "doublet"}}, "attachment": {"vertical_electron_affinity": {"eV": {"ωB97M-V": 0.12, "PBE0-D3(BJ)": 0.18, "r²SCAN-D4": 0.16, "B2GP-PLYP-D3(BJ)": 0.04, "CCSD(T)": 0.07}, "agreement": "They leave its sign open, as one is within 0.05 eV of zero, and span 0.14 eV (117% of ωB97M-V's).", "of_which_eV": {"spin–orbit": 0.0}}, "adiabatic_electron_affinity": {"eV": {"ωB97M-V": 0.49, "PBE0-D3(BJ)": 0.57, "r²SCAN-D4": 0.57, "B2GP-PLYP-D3(BJ)": 0.44, "CCSD(T)": 0.45}, "agreement": "They agree on its sign, and span 0.13 eV (27% of ωB97M-V's).", "of_which_eV": {"zero-point": 0.12, "spin–orbit": 0.0}}, "anion's_vertical_detachment_energy": {"eV": {"ωB97M-V": 1.31, "PBE0-D3(BJ)": 1.37, "r²SCAN-D4": 1.39, "B2GP-PLYP-D3(BJ)": 1.25, "CCSD(T)": 1.24}, "agreement": "They agree on its sign, and span 0.15 eV (11% of ωB97M-V's).", "of_which_eV": {"spin–orbit": 0.0}}, "the_ion's_relaxation_from_the_neutral's_structure_in_ωB97M-V_eV": -0.26, "the_extra_electron's_orbital_in_the_relaxed_anion_in_ωB97M-V": {"percent_on": {"C 2p": 78, "Cu 4s": 11, "beyond the free atoms' filled and partly filled shells": 5}, "rms_radius_Å": 2.0, "without_that_electron_it_is_a": "singlet"}}, "breaking": {"a_threshold_is": "The least energy that an electron has to bring, for two parts at rest in their lowest forms. An ion can appear later than that, since no barrier or rate of breaking is calculated, and attachment happens only at the molecule's resonances, which aren't calculated either. A negative threshold means that the step gives out energy. To break a bond into neutrals or an ion pair, an electron usually has to excite the molecule first, which can take several eV more than the energy given. Only the breaks that are listed were calculated, and another, such as one within a ligand or the loss of H2 or HX, may need less.", "breaks": [{"parts": [{"species": "Cu(C2H4)", "name": "(ethylene)copper", "spins": {"Cu(C2H4)": "doublet", "Cu(C2H4)⁺": "singlet", "Cu(C2H4)⁻": "singlet"}, "in_ωB97M-V_eV": {"adiabatic ionisation energy": 5.81, "adiabatic electron affinity, to Cu(C2H4)⁻ (as loosely held pieces)": 0.98}, "notes": ["Cu(C2H4)⁻ has 2 stretched or broken Cu–C bonds (4.22, 4.99 Å). Without the long bonds, its pieces are Cu (Hirshfeld charge -0.89) and C2H4 (Hirshfeld charge -0.11).", "In the search's def2-SVP, the lowest form with the neutral's bonds is a triplet 0.7 eV higher, which may not be a minimum."]}, {"species": "Cl", "name": "chlorine atom", "spins": {"Cl": "doublet", "Cl⁺": "triplet", "Cl⁻": "singlet"}, "in_ωB97M-V_eV": {"adiabatic ionisation energy": 12.99, "adiabatic electron affinity": 3.59}}], "thresholds": [{"bond dissociation energy at 0 K": "CuCl(C2H4) → Cu(C2H4) + Cl", "eV": {"ωB97M-V": 5.14, "PBE0-D3(BJ)": 5.08, "r²SCAN-D4": 5.35, "B2GP-PLYP-D3(BJ)": 5.18, "CCSD(T)": 5.27}, "agreement": "They agree on its sign, and span 0.27 eV (5% of ωB97M-V's).", "of_which_eV": {"zero-point": -0.07, "spin–orbit": -0.04}}, {"dissociative ionisation": "e⁻ + CuCl(C2H4) → Cu(C2H4)⁺ + Cl + 2 e⁻", "eV": {"ωB97M-V": 10.95, "PBE0-D3(BJ)": 11.02, "r²SCAN-D4": 11.43, "B2GP-PLYP-D3(BJ)": 11.05, "CCSD(T)": 11.12}, "agreement": "They agree on its sign, and span 0.48 eV (4% of ωB97M-V's).", "of_which_eV": {"zero-point": -0.04, "spin–orbit": -0.04}, "dissociation_energy_of_CuCl(C2H4)⁺_into_these_in_ωB97M-V_eV": 1.51}, {"dissociative ionisation": "e⁻ + CuCl(C2H4) → Cu(C2H4) + Cl⁺ + 2 e⁻", "eV": {"ωB97M-V": 18.13, "PBE0-D3(BJ)": 18.05, "r²SCAN-D4": 18.38, "B2GP-PLYP-D3(BJ)": 18.07, "CCSD(T)": 18.17}, "agreement": "They agree on its sign, and span 0.33 eV (2% of ωB97M-V's).", "of_which_eV": {"zero-point": -0.07, "spin–orbit": -0.01}, "dissociation_energy_of_CuCl(C2H4)⁺_into_these_in_ωB97M-V_eV": 8.68}, {"dissociative attachment": "e⁻ + CuCl(C2H4) → Cu(C2H4)⁻ (as loosely held pieces) + Cl", "eV": {"ωB97M-V": 4.16, "PBE0-D3(BJ)": 4.11, "r²SCAN-D4": 4.44, "B2GP-PLYP-D3(BJ)": 4.23, "CCSD(T)": 4.18}, "agreement": "They agree on its sign, and span 0.33 eV (8% of ωB97M-V's).", "of_which_eV": {"zero-point": -0.09, "spin–orbit": -0.04}, "dissociation_energy_of_CuCl(C2H4)⁻_into_these_in_ωB97M-V_eV": 4.66}, {"dissociative attachment": "e⁻ + CuCl(C2H4) → Cu(C2H4) + Cl⁻", "eV": {"ωB97M-V": 1.56, "PBE0-D3(BJ)": 1.56, "r²SCAN-D4": 1.78, "B2GP-PLYP-D3(BJ)": 1.68, "CCSD(T)": 1.75}, "agreement": "They agree on its sign, and span 0.22 eV (14% of ωB97M-V's).", "of_which_eV": {"zero-point": -0.07, "spin–orbit": 0.0}, "dissociation_energy_of_CuCl(C2H4)⁻_into_these_in_ωB97M-V_eV": 2.05}, {"ion pair": "e⁻ + CuCl(C2H4) → Cu(C2H4)⁺ + Cl⁻ + e⁻", "eV": {"ωB97M-V": 7.36, "PBE0-D3(BJ)": 7.5, "r²SCAN-D4": 7.86, "B2GP-PLYP-D3(BJ)": 7.55, "CCSD(T)": 7.6}, "agreement": "They agree on its sign, and span 0.50 eV (7% of ωB97M-V's).", "of_which_eV": {"zero-point": -0.04, "spin–orbit": 0.0}}]}, {"parts": [{"species": "CuCl", "name": "copper monochloride", "spins": {"CuCl": "singlet", "CuCl⁺": "doublet", "CuCl⁻": "doublet"}, "in_ωB97M-V_eV": {"adiabatic ionisation energy": 10.04, "adiabatic electron affinity": 1.28}}, {"species": "C2H4", "name": "ethylene", "spins": {"C2H4": "singlet", "C2H4⁺": "doublet"}, "in_ωB97M-V_eV": {"adiabatic ionisation energy": 10.23}, "notes": ["No form of C2H4⁻ was found that holds its electron and lies less than 1 eV above C2H4, in ωB97X-D3(BJ) and without zero-point energy."]}], "thresholds": [{"bond dissociation energy at 0 K": "CuCl(C2H4) → CuCl + C2H4", "eV": {"ωB97M-V": 1.57, "PBE0-D3(BJ)": 1.7, "r²SCAN-D4": 2.04, "B2GP-PLYP-D3(BJ)": 1.76, "CCSD(T)": 1.8}, "agreement": "They agree on its sign, and span 0.47 eV (30% of ωB97M-V's).", "of_which_eV": {"zero-point": -0.07, "spin–orbit": 0.0}}, {"dissociative ionisation": "e⁻ + CuCl(C2H4) → CuCl⁺ + C2H4 + 2 e⁻", "eV": {"ωB97M-V": 11.61, "PBE0-D3(BJ)": 11.65, "r²SCAN-D4": 11.87, "B2GP-PLYP-D3(BJ)": 11.88, "CCSD(T)": 11.94}, "agreement": "They agree on its sign, and span 0.33 eV (3% of ωB97M-V's).", "of_which_eV": {"zero-point": -0.08, "spin–orbit": -0.05}, "dissociation_energy_of_CuCl(C2H4)⁺_into_these_in_ωB97M-V_eV": 2.17}, {"dissociative ionisation": "e⁻ + CuCl(C2H4) → CuCl + C2H4⁺ + 2 e⁻", "eV": {"ωB97M-V": 11.8, "PBE0-D3(BJ)": 11.91, "r²SCAN-D4": 12.21, "B2GP-PLYP-D3(BJ)": 12.04, "CCSD(T)": 12.27}, "agreement": "They agree on its sign, and span 0.47 eV (4% of ωB97M-V's).", "of_which_eV": {"zero-point": -0.14, "spin–orbit": 0.0}, "dissociation_energy_of_CuCl(C2H4)⁺_into_these_in_ωB97M-V_eV": 2.36}, {"dissociative attachment": "e⁻ + CuCl(C2H4) → CuCl⁻ + C2H4", "eV": {"ωB97M-V": 0.29, "PBE0-D3(BJ)": 0.31, "r²SCAN-D4": 0.48, "B2GP-PLYP-D3(BJ)": 0.44, "CCSD(T)": 0.47}, "agreement": "They agree on its sign, and span 0.19 eV (66% of ωB97M-V's).", "of_which_eV": {"zero-point": -0.08, "spin–orbit": 0.0}, "dissociation_energy_of_CuCl(C2H4)⁻_into_these_in_ωB97M-V_eV": 0.78}, {"ion pair": "e⁻ + CuCl(C2H4) → CuCl⁻ + C2H4⁺ + e⁻", "eV": {"ωB97M-V": 10.52, "PBE0-D3(BJ)": 10.52, "r²SCAN-D4": 10.65, "B2GP-PLYP-D3(BJ)": 10.71, "CCSD(T)": 10.94}, "agreement": "They agree on its sign, and span 0.42 eV (4% of ωB97M-V's).", "of_which_eV": {"zero-point": -0.14, "spin–orbit": 0.0}}]}], "notes": ["In ωB97M-V the lowest dissociative ionisation here is e⁻ + CuCl(C2H4) → Cu(C2H4)⁺ + Cl + 2 e⁻, at 10.95 eV. It's the lowest in the other methods too.", "In ωB97M-V the lowest dissociative attachment here is e⁻ + CuCl(C2H4) → CuCl⁻ + C2H4, at 0.29 eV. It's the lowest in the other methods too."]}, "structures": [{"species": "CuCl(C2H4)", "spin": "singlet", "in_ωB97X-D3(BJ)": {"parts": [{"part": "Cu", "count": 1, "Hirshfeld_charge_e": 0.39}, {"part": "Cl", "count": 1, "distances_Å": {"Cu–Cl": 2.095}, "Hirshfeld_charge_e": -0.45}, {"part": "C2H4", "count": 1, "distances_Å": {"Cu–C": [2.062, 2.062]}, "Hirshfeld_charge_e": 0.07}], "angles_degrees": {"C2H4–Cu–Cl": [180]}, "zero_point_energy_eV": 1.497, "harmonic_wavenumbers_cm⁻¹": "80 102 304 362 431 480 826 1009 1015 1053 1238 1340 1477 1628 3152 3164 3236 3257", "atoms_Å": "Cu 0.000 0.000 0.000; Cl 1.121 -1.057 1.420; C -0.971 0.468 -1.758; C -1.115 1.496 -0.877; H -1.730 -0.301 -1.855; H -0.186 0.476 -2.508; H -1.997 1.579 -0.249; H -0.446 2.351 -0.894"}}, {"species": "CuCl(C2H4)⁺", "spin": "doublet", "⟨S²⟩_in_ωB97M-V": 0.76, "starts_relaxed": {"by the learned potential": 22, "by DFT": 6}, "in_ωB97X-D3(BJ)": {"parts": [{"part": "Cu", "count": 1, "Hirshfeld_charge_e": 0.63, "Hirshfeld_spin": 0.34}, {"part": "Cl", "count": 1, "distances_Å": {"Cu–Cl": 2.069}, "Hirshfeld_charge_e": 0.07, "Hirshfeld_spin": 0.65}, {"part": "C2H4", "count": 1, "distances_Å": {"Cu–C": [2.183, 2.184]}, "Hirshfeld_charge_e": 0.29, "Hirshfeld_spin": 0.01}], "angles_degrees": {"C2H4–Cu–Cl": [167]}, "zero_point_energy_eV": 1.486, "harmonic_wavenumbers_cm⁻¹": "35 60 235 269 390 412 834 1065 1088 1095 1245 1364 1478 1641 3136 3146 3226 3245", "atoms_Å": "Cu 0.000 0.000 0.000; Cl -0.693 -1.351 1.405; C 1.414 0.967 -1.352; C 0.627 1.929 -0.811; H 1.172 0.513 -2.310; H 2.375 0.709 -0.911; H 0.930 2.474 0.079; H -0.272 2.273 -1.320"}}, {"species": "CuCl(C2H4)⁻", "spin": "doublet", "⟨S²⟩_in_ωB97M-V": 0.76, "starts_relaxed": {"by the learned potential": 18, "by DFT": 6}, "in_ωB97X-D3(BJ)": {"parts": [{"part": "Cu", "count": 1, "Hirshfeld_charge_e": 0.15, "Hirshfeld_spin": 0.16}, {"part": "Cl", "count": 1, "distances_Å": {"Cu–Cl": 2.177}, "Hirshfeld_charge_e": -0.57, "Hirshfeld_spin": 0.01}, {"part": "C2H4", "count": 1, "distances_Å": {"Cu–C": [1.972, 2.523]}, "Hirshfeld_charge_e": -0.58, "Hirshfeld_spin": 0.83}], "angles_degrees": {"C2H4–Cu–Cl": [157]}, "zero_point_energy_eV": 1.375, "harmonic_wavenumbers_cm⁻¹": "71 116 131 310 379 453 495 621 862 920 1139 1221 1441 1493 3050 3108 3143 3223", "atoms_Å": "Cu 0.000 0.000 0.000; Cl 0.505 -1.370 1.614; C -1.800 0.472 -1.704; C -0.552 1.184 -1.477; H -2.671 0.664 -1.085; H -1.820 -0.443 -2.290; H -0.662 2.213 -1.125; H 0.168 1.133 -2.298"}}], "notes_on_the_results": {"doubts": ["ωB97M-V is 0.52 eV from CCSD(T) for the adiabatic ionisation energy (and over 0.35 eV for 2 thresholds), so the main value is unsure.", "The double hybrid lies 1.03 eV outside the other functionals' range for the adiabatic ionisation energy. Either side may be wrong, as where one determinant describes a species badly.", "In B2GP-PLYP-D3(BJ), CuCl(C2H4)⁺ slid away from the electronic state that it started in.", "In B2GP-PLYP-D3(BJ) and CCSD(T) the adiabatic ionisation energy is above the vertical one, by up to 0.96 eV in electronic energy, which a method's own lowest structures and states couldn't give. These are single points on ωB97X-D3(BJ)'s, so at least one of the two values is poor there."]}, "run_times": ["ωB97X-D3(BJ) relaxations of a neutral species, with its vibrations, and its single points in four functionals and with spin–orbit coupling, and its ions at that structure, its Hartree–Fock orbitals and its dipole in small fields, in PySCF, 5 runs (1 to 8 atoms): 20 to 561 s each on 4 vCPUs (AMD EPYC).", "CCSD(T) in a quadruple-zeta basis, in PySCF, 6 runs (8 atoms): 189 to 1,851 s each on 16 vCPUs (AMD EPYC, Intel Xeon).", "search over the ions' shapes, conformers and spins, with the learned potential OrbMol-v2, 3 runs (6 to 8 atoms): 25 to 36 s each on 4 vCPUs (AMD EPYC).", "ωB97X-D3(BJ) relaxations of a cation, with its vibrations, and its single points in four functionals and with spin–orbit coupling, in PySCF, 5 runs (1 to 8 atoms): 14 to 546 s each on 4 vCPUs (AMD EPYC).", "ωB97X-D3(BJ) relaxations of an anion, with its vibrations, and its single points in four functionals and with spin–orbit coupling, in PySCF, 4 runs (1 to 8 atoms): 13 to 900 s each on 4 vCPUs (AMD EPYC, Intel Xeon).", "ωB97X-D3(BJ) relaxations of a cation, with a single point in ωB97M-V, in PySCF (8 atoms): 61 s on 4 vCPUs (AMD EPYC).", "search over shapes, conformers and spins, with the learned potential OrbMol-v2 (7 atoms): 22 s on 4 vCPUs (AMD EPYC).", "CCSD(T) in a quadruple-zeta basis, in PySCF, 9 runs (2 to 7 atoms): 75 to 348 s each on 8 vCPUs (AMD EPYC, Intel Xeon).", "CCSD(T) in a quadruple-zeta basis, in PySCF, 5 runs (1 to 6 atoms): 6 to 25 s each on 4 vCPUs (AMD EPYC).", "ωB97X-D3(BJ) relaxations of an anion, in PySCF (6 atoms): 246 s on 4 vCPUs (Intel Xeon)."]}